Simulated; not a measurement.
{"formula": "Ta2Ir2InSb", "space_group": "I-42d", "property": "spin–orbit splittings at the band edges", "method": {"name": "r²SCAN with spin–orbit coupling", "program": "dft", "known_error": "In our tests on 11 semiconductors with no atom heavier than tellurium, r²SCAN's split-off energies were typically 5% under the measured ones (in Carrier and Wei, arXiv:cond-mat/0403409), while its gaps are usually too narrow, and its spin splittings have had only one test against measurement (Sakano et al., arXiv:1205.3005)."}, "notes": ["The bands, and so the gap, were made self-consistent with spin–orbit coupling, with no atom moved.", "The remaining notes are on the crystal's structure and ground state.", "In an intermetallic compound, boride, carbide or silicide of a transition metal, the gap in r²SCAN can be too wide as well as too narrow."], "values": {"r²SCAN_gap_without_the_coupling_eV": 0.96, "r²SCAN_gap_with_the_coupling_eV": 0.96, "valence_top_at": "Γ", "conduction_bottom_at": "Γ", "valence_spin_splitting_meV": 0, "valence_spin_splitting_coefficient_α_eV_Å": 0.06, "conduction_spin_splitting_meV": 0, "conduction_spin_splitting_coefficient_α_eV_Å": "under 0.05"}, "structure": {"cell": {"a": 6.189, "c": 12.402}, "sites": [["Ta", "8c", 0, 0, 0.2462], ["Ir", "8d", 0.2588, 0.25, 0.125], ["In", "4a", 0, 0, 0], ["Sb", "4b", 0, 0, 0.5]], "relaxed_in": "r²SCAN", "starting_structure": "a calculated one from the Open Quantum Materials Database"}, "ground_state": {"method": "r²SCAN", "program": "dft", "energy_above_hull_meV_per_atom": 0, "magnetic_order": "none"}, "notes_on_the_results": {"notes": ["Without the coupling, neither edge is a threefold level that lies clear of the other bands, so no split-off energy is given.", "Spins at the valence edge: the band's two branches lie within 1 meV of each other. Near Γ they part by 2αk, with a linear coefficient α of 0.06 eV Å across [0 0 1] and next to nothing along it. The two branches carry next to no spin. What they have is about 1% of a full spin, and its share on one axis, 50%, doesn't count.", "Spins at the conduction edge: the band's two branches lie within 1 meV of each other. Near Γ they have no splitting that is linear in k, or one with a coefficient under 0.05 eV Å. The fit gives about 0.014, which is too small to be resolved here."]}, "run_times": {"this_property": ["r²SCAN+SOC single point with band energies (12 atoms, 75 k-points, with a search for the band edges over many further k-points): 42 s on 16 vCPUs (AMD EPYC)."]}}